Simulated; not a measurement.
{"formula": "C6H15F4NS", "space_group": "P-1", "property": "spin–orbit splittings at the band edges", "method": {"name": "r²SCAN with spin–orbit coupling", "program": "dft", "known_error": "In our tests on 11 semiconductors with no atom heavier than tellurium, r²SCAN's split-off energies were typically 5% under the measured ones (in Carrier and Wei, arXiv:cond-mat/0403409), while its gaps are usually too narrow, and its spin splittings have had only one test against measurement (Sakano et al., arXiv:1205.3005)."}, "notes": ["The bands, and so the gap, were made self-consistent with spin–orbit coupling, with no atom moved.", "The crystal has an inversion, which with time reversal keeps every level twofold, so no band's spins are split.", "Coordinates of k are in the reciprocal axes of the conventional cell.", "The remaining notes are on the crystal's structure and ground state.", "In a crystal of molecules, the gap in r²SCAN+rVV10 was typically 35 to 45% narrower than by G₀W₀ in our tests."], "structure": {"cell": {"a": 6.714, "b": 7.556, "c": 9.497, "alpha": 72.99, "beta": 80.6, "gamma": 72.95}, "sites": [["C", "2i", 0.0468, 0.4317, 0.2673], ["C", "2i", 0.1108, 0.1475, 0.7323], ["C", "2i", 0.1642, 0.4676, 0.6684], ["C", "2i", 0.1809, 0.935, 0.8077], ["C", "2i", 0.2734, 0.2358, 0.9043], ["C", "2i", 0.3899, 0.3638, 0.9336], ["H", "2i", 0.0485, 0.7949, 0.2235], ["H", "2i", 0.0423, 0.4319, 0.1529], ["H", "2i", 0.0891, 0.2826, 0.3316], ["H", "2i", 0.0758, 0.8659, 0.781], ["H", "2i", 0.1061, 0.1683, 0.614], ["H", "2i", 0.118, 0.2556, 0.9653], ["H", "2i", 0.1723, 0.4939, 0.272], ["H", "2i", 0.1558, 0.4705, 0.554], ["H", "2i", 0.1711, 0.907, 0.9278], ["H", "2i", 0.2807, 0.5426, 0.6669], ["H", "2i", 0.3058, 0.5153, 0.9041], ["H", "2i", 0.3395, 0.8685, 0.769], ["H", "2i", 0.3562, 0.0867, 0.9466], ["H", "2i", 0.4086, 0.3219, 0.0517], ["H", "2i", 0.4551, 0.6524, 0.1253], ["N", "2i", 0.2459, 0.2638, 0.7472], ["S", "2i", 0.4491, 0.8643, 0.3784], ["F", "2i", 0.2206, 0.9278, 0.47], ["F", "2i", 0.3303, 0.9713, 0.2156], ["F", "2i", 0.3931, 0.6758, 0.3747], ["F", "2i", 0.4479, 0.2665, 0.4572]], "relaxed_in": "r²SCAN+rVV10", "starting_structure": "a measured one from the Crystallography Open Database"}, "values": {"r²SCAN_gap_without_the_coupling_eV": 4.25, "r²SCAN_gap_with_the_coupling_eV": 4.25, "valence_top_at": "zone-boundary point k = (0, 0, 0.5)", "conduction_bottom_at": "near k = (0.25, 0.5, 0.42)", "valence_spin_splitting_meV": 0, "valence_spin_splitting_coefficient_α_eV_Å": 0, "conduction_spin_splitting_meV": 0, "conduction_spin_splitting_coefficient_α_eV_Å": 0}, "ground_state": {"method": "r²SCAN+rVV10", "program": "dft", "energy_above_hull_meV_per_atom": 220, "magnetic_order": "none"}, "notes_on_the_results": {"notes": ["Without the coupling, neither edge is a threefold level that lies clear of the other bands, so no split-off energy is given.", "The remaining notes are on the crystal's structure and ground state.", "Its volume ends 8% smaller than in the measured structure from which it began. The calculation leaves out thermal and zero-point expansion."]}, "run_times": {"this_property": ["r²SCAN single point, 2 runs (54 atoms): 7 s (24 k-points) and 13 s (100 k-points) on 16 vCPUs (AMD EPYC).", "r²SCAN single point with band energies, 3 runs (54 atoms, 24 k-points): from 10 s (bands at 37 k-points) to 15 s (bands at 93 k-points) on 16 vCPUs (AMD EPYC), summing to 36 s.", "r²SCAN+SOC single point with band energies (54 atoms, 24 k-points, with a search for the band edges over many further k-points): 17 s on 16 vCPUs (Intel Xeon).", "Together these used 19 vCPU-minutes."]}}